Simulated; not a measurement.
{"what": "the Ga 2p and O 1s XPS lines at a defect", "defect": "a vacancy of O", "place": "0.8 Å into the β-Ga₂O₃ from interface 2, β-Ga₂O₃(-201) over amorphous Al₂O₃", "stack": "amorphous Al₂O₃ on β-Ga₂O₃(-201)", "series": ["XPS lines: the O vacancy in a stack of amorphous Al₂O₃ on β-Ga₂O₃(-201), by its depth at interface 2, β-Ga₂O₃(-201) over amorphous Al₂O₃"], "model": "The clean cell has 270 atoms and is 10.6 × 10.6 Å in the plane. It repeats 14 Å of β-Ga₂O₃ and 11 Å of amorphous Al₂O₃, with no vacuum. The periodic stack has 14 Å of β-Ga₂O₃(-201), at its own lattice, and 11 Å of amorphous Al₂O₃, with two abrupt interfaces and no hydrogen. The glass was melted and quenched between the crystal's faces, with springs to keep the crystal whole, on the learned potential NEP89, and then annealed on the learned potential PET-MAD, while a restraint kept the layers from polarising along the normal. This one was chosen from 8 that r²SCAN relaxed, by their energies, gaps, built-in fields and odd coordinations. r²SCAN aged it by keeping whichever of 350 local disturbances lowered it, and relaxed its atoms and its period. It keeps a mean in-plane tension of 4 GPa, the interfaces' own included. It is one model of many possible local structures. The Al₂O₃ has partly ordered, following the crystal, with its O in five planes, so it is no true glass, though its band edges are taken as the glass's.", "method": "XPS binding energies by ΔSCF in VASP 6.6.1, with plane waves to 420 eV and PAW potentials, in the screened hybrid HSE06, the meta-GGA r²SCAN and the GGA PBEsol, each self-consistent. A binding energy is the total energy with one core electron taken from one atom, less the ground state's, with the atoms held. The valence electrons relax about the hole. The hole is spherical and has no spin, and the other core electrons are frozen, so there are no multiplets, spin–orbit splittings, satellites or widths. The structures were relaxed beforehand in our DFT code's HSE06. The runs have the one k-point (¼, ¼, ¼). The electron leaves the cell, and the hole's periodic images are removed by this study's own solution of Komsa and Pasquarello's model, with the layers' calculated optical permittivities. That leaves a lone hole at its nearest interface, with the thick layer on each side going on for ever, and with any layer of under 8.5 Å between them as it is. No layer has free carriers. The defect has the lowest form that a search found near its site, from starts that were built by rule or proposed by learned potentials. It's named as it was built, and its bonds show what it became. Only a few of the added and near atoms have a hole. Most near ones were picked for a bond to an added atom or for the largest change of their potential in our DFT code, so they aren't typical. Each charge has the spin that a search for lower electronic states found in our DFT code, and keeps it with the hole. Of the charges that stayed at the defect, those given are up to three that HSE06 has lowest as the Fermi level crosses the upper half of the gap of β-Ga₂O₃, with the one at its top, and the neutral one of a bare O vacancy. None under −4 was tried, and those over +4 only for some impurities and added protons. The defect's own images are removed by that model too, with static permittivities, and its cell is lined up with the clean stack at the far atoms. The PAW files are Al_GW, Ga_d and O. VASP's warning from BRMIX comes once, as a charged cell's run starts from neutral atoms' densities, and is harmless there. Where mixing didn't settle, a run went on by direct minimisation, and any error from FEXCP is that first try's.", "known_errors": "Against measurements, this study's HSE06 values (r²SCAN's at metals) were off on average by 0.32 eV (28.4%) in 55 shifts of atoms at interfaces or defects (with the right sign in 50 of the 51 of 0.3 eV or more), 0.33 eV (12.1%) in 16 shifts between layers (with the right sign in 16 of the 16 of 0.3 eV or more) and 0.42 eV (42% of a typical shift of 1 eV) in 38 lines counted from another element's or from a metal's Fermi level. Our marks are 25% with nine right signs in ten for each of the first two groups, and 0.5 eV for the third. By those, the first misses. Without GeO₂'s values, whose miss led us to change Ge's PAW file, the first group was 0.29 eV (26.6%) off, and the first misses. 49 more measured values have no calculated one. A measured peak's assignment to a bonding is itself often inferred, and some were measured on another shell, as Ga's and Ge's 3d. Of the shifts in the first two groups, Ga's 6 were 0.39 eV (55%) off, too small; O's 12 were 0.50 eV (32.1%) off. As a test of the frozen core, HSE06's shifts between gas molecules were set against all-electron ΔSCF in PySCF: Ga 2p was, on average over 2 shifts, 0.08 eV (5%) too large; O 1s was, on average over 15 shifts, 0.02 eV (1%) off. In r²SCAN, a cell of twice the area moved six shifts in three clean stacks by up to 0.04 eV (4% of a shift of 1 eV), and a 4 × 4 mesh of k-points by up to 0.01. A shift between two layers includes this model's interface dipole. Its error can only be judged from the band offsets, which have the functional's own error too. In our DFT code's HSE06 its barrier for holes from β-Ga₂O₃ into amorphous Al₂O₃, as a mean over its interfaces, is 0.77 eV (14% of the latter layer's calculated gap) under the median of 3 laboratories' measurements, which span 0.8 eV. Over this study's defects the size checks average 0.02, 0.03 and 0.07 eV at charges 0, ±1 and ±2 (about 9, 3 and 6% of the initial-state changes), though far-reaching forms have none. At ±3 and ±4, where few have one, the correction for the defect's images averages 0.4 eV (25%). No higher charge has one, so those are the least sure. ", "notes": ["With the defect in charge +2, 7 bonds beyond the defect's own atoms have formed or broken, so the changes include a rearrangement of the stack."], "conventions": "A shift is positive where the binding energy is higher, and counts from a layer's mean line in the clean stack: Ga 2p and O 1s from that of the β-Ga₂O₃. A mean line is that of the layer's regular inner atoms, with their mean initial state and the mean screening of up to three of them. A shift's initial-state part is that of the core's Kohn–Sham level in the ground state, and its final-state part is the rest, which comes from how the hole is screened. Each binding energy is calculated as a difference from the same line in a gas, and put on an absolute scale by the measured O 1s at 539.9 eV in H₂O (as given in Huang, J. Chem. Theory Comput., 20, 7990, 2024). A shift uses no measured value. The valence edge of β-Ga₂O₃ is its bulk's, at the layer's middle in the clean stack, in each functional's own bands, and a crystal's includes spin–orbit coupling. Its distance from this cell's last filled level is our DFT code's, with r²SCAN's for PBEsol. A measurement from the Fermi level is higher by that level's height over the edge. An IAO charge is an atom's charge in our DFT code's intrinsic atomic orbitals, in HSE06, without the hole. Atoms keep their numbers in the clean stack. A depth counts from the plane that divides two layers, which an interface's own atoms can lie on either side of. Interface 1 is β-Ga₂O₃(-201) under amorphous Al₂O₃. Interface 2 is β-Ga₂O₃(-201) over amorphous Al₂O₃. Added atoms follow the last. A change is an atom's binding energy with the defect, less its own in the clean stack. Places in Å count from the defect's centre, with z across the layers. A size check is what a cell of twice the area, relaxed again, would add to a line's initial-state part, going by the potential at that atom in our DFT code's HSE06. The values don't include it.", "mean_lines_of_the_clean_stack": [{"line": "Ga 2p", "layer": "β-Ga₂O₃", "inner_atoms": 30, "of_which_a_hole_counts_in_the_mean": 1, "shift_eV": "the zero", "Ga 2p binding energy from the valence edge of β-Ga₂O₃, less that of gaseous GaCl₃ from the vacuum, eV": {"HSE06": -11.45, "r²SCAN": -10.65, "PBEsol": -10.38}, "standard_deviation_of_their_initial_state_shifts_in_PBEsol_eV": 0.08, "slope_of_the_layer's_initial_state_shifts_along_z_in_PBEsol_eV_per_nm": -0.03, "part of the line that is screening by the other layers, in the continuum model, eV": 0.02}, {"line": "O 1s", "layer": "β-Ga₂O₃", "inner_atoms": 60, "of_which_a_hole_counts_in_the_mean": 3, "shift_eV": "the zero", "O 1s binding energy from the valence edge of β-Ga₂O₃, eV": {"HSE06": 527.69, "r²SCAN": 528.56, "PBEsol": 528.88}, "standard_deviation_of_their_initial_state_shifts_in_PBEsol_eV": 0.21, "slope_of_the_layer's_initial_state_shifts_along_z_in_PBEsol_eV_per_nm": -0.03, "part of the line that is screening by the other layers, in the continuum model, eV": 0.02}, {"line": "O 1s", "layer": "amorphous Al₂O₃", "inner_atoms": 42, "of_which_a_hole_counts_in_the_mean": 3, "shift_eV": {"HSE06": 0.06, "r²SCAN": 0.11, "PBEsol": 0.1}, "O 1s binding energy from the valence edge of β-Ga₂O₃, eV": {"HSE06": 527.76, "r²SCAN": 528.67, "PBEsol": 528.99}, "standard_deviation_of_their_initial_state_shifts_in_PBEsol_eV": 0.45, "slope_of_the_layer's_initial_state_shifts_along_z_in_PBEsol_eV_per_nm": -0.06, "part of the line that is screening by the other layers, in the continuum model, eV": -0.04}], "the_same_atoms_in_the_clean_stack": [{"atom": "Ga13", "place": "2.1 Å into the β-Ga₂O₃ from interface 2", "bonds_angstrom": {"O142": 1.93, "O102": 1.958, "O104": 1.986, "O122": 2.086, "O127": 2.099, "O113": 2.113}, "iao_charge": 1.12, "Ga 2p shift, eV": {"HSE06": -0.01, "r²SCAN": -0.04, "PBEsol": -0.05}, "parts_of_PBEsol's_shift_eV": {"initial_state": -0.07, "final_state": 0.02}}, {"atom": "O252", "place": "1.0 Å into the amorphous Al₂O₃ from interface 2", "bonds_angstrom": {"Al159": 1.758, "Al172": 1.785}, "bond_angles_degrees": [126], "iao_charge": -0.9, "O 1s shift, eV": {"HSE06": -0.2, "r²SCAN": -0.17, "PBEsol": -0.2}, "parts_of_PBEsol's_shift_eV": {"initial_state": -0.72, "final_state": 0.52}}, {"atom": "Ga5", "place": "0.4 Å into the β-Ga₂O₃ from interface 2", "bonds_angstrom": {"O147": 1.831, "O142": 1.837, "O238": 1.908, "O133": 1.922}, "iao_charge": 1.16, "Ga 2p shift, eV": {"HSE06": 0.24, "r²SCAN": 0.26, "PBEsol": 0.22}, "parts_of_PBEsol's_shift_eV": {"initial_state": 0.25, "final_state": -0.03}}, {"atom": "O235", "place": "1.2 Å into the amorphous Al₂O₃ from interface 2", "bonds_angstrom": {"Al198": 1.784, "Al184": 1.801, "Ga4": 2.099}, "bond_angles_degrees": [114, 119, 123], "iao_charge": -0.85, "O 1s shift, eV": {"HSE06": 0.73, "r²SCAN": 0.74, "PBEsol": 0.68}, "parts_of_PBEsol's_shift_eV": {"initial_state": 0.16, "final_state": 0.52}}], "with_the_defect": [{"charge": "+2", "net_spin_moment_mu_B": 0, "Fermi levels at which our DFT code's HSE06 has it lowest of the charges that stayed at the defect, in eV over the valence edge of β-Ga₂O₃ where that layer comes nearest, in a gap of 4.19 eV": [0.0, 3.18], "place": "0.8 Å into the β-Ga₂O₃ from interface 2", "new_bonds_angstrom": {"Ga5–O235": 2.02, "Ga5–O252": 2.02, "O139–Al185": 2.05, "Al157–O207": 2.09, "Al184–O216": 2.05, "Al184–O237": 1.95}, "broken_bonds_angstrom": {"Ga3–O216": 2.52, "Al174–O237": 2.3, "Al184–O235": 3.94}, "atoms_with_a_hole": [{"atom": "Ga13", "which": "2.2 Å from the defect's centre", "place": "2.3 Å into the β-Ga₂O₃ from interface 2", "bonds_angstrom": {"O102": 1.9, "O104": 1.908, "O113": 1.922, "O127": 2.033, "O122": 2.039}, "iao_charge": 1.14, "Ga 2p shift, eV": {"HSE06": 0.91, "r²SCAN": 0.85, "PBEsol": 0.79}, "parts_of_PBEsol's_shift_eV": {"initial_state": 0.83, "final_state": -0.04}, "change_eV": {"HSE06": 0.92, "r²SCAN": 0.89, "PBEsol": 0.84}, "parts_of_PBEsol's_change_eV": {"initial_state": 0.9, "final_state": -0.06}}, {"atom": "O252", "which": "4.4 Å from the defect's centre", "place": "1.0 Å into the amorphous Al₂O₃ from interface 2", "bonds_angstrom": {"Al159": 1.835, "Al172": 1.846, "Ga5": 2.025}, "bond_angles_degrees": [92, 120, 146], "iao_charge": -0.86, "O 1s shift, eV": {"HSE06": 0.95, "r²SCAN": 0.95, "PBEsol": 0.86}, "parts_of_PBEsol's_shift_eV": {"initial_state": 0.44, "final_state": 0.42}, "change_eV": {"HSE06": 1.15, "r²SCAN": 1.12, "PBEsol": 1.06}, "parts_of_PBEsol's_change_eV": {"initial_state": 1.15, "final_state": -0.09}}, {"atom": "Ga5", "which": "2.4 Å from the defect's centre", "place": "at interface 2", "bonds_angstrom": {"O147": 1.861, "O238": 1.905, "O133": 1.929, "O252": 2.025, "O235": 2.025}, "iao_charge": 1.16, "Ga 2p shift, eV": {"HSE06": 1.13, "r²SCAN": 1.09, "PBEsol": 1.01}, "parts_of_PBEsol's_shift_eV": {"initial_state": 0.99, "final_state": 0.02}, "change_eV": {"HSE06": 0.89, "r²SCAN": 0.83, "PBEsol": 0.78}, "parts_of_PBEsol's_change_eV": {"initial_state": 0.74, "final_state": 0.04}}, {"atom": "O235", "which": "1.9 Å from the defect's centre", "place": "0.7 Å into the amorphous Al₂O₃ from interface 2", "bonds_angstrom": {"Al198": 1.778, "Ga4": 1.846, "Ga5": 2.025}, "bond_angles_degrees": [92, 129, 137], "iao_charge": -0.8, "O 1s shift, eV": {"HSE06": 1.35, "r²SCAN": 1.32, "PBEsol": 1.22}, "parts_of_PBEsol's_shift_eV": {"initial_state": 0.81, "final_state": 0.41}, "change_eV": {"HSE06": 0.62, "r²SCAN": 0.58, "PBEsol": 0.54}, "parts_of_PBEsol's_change_eV": {"initial_state": 0.65, "final_state": -0.11}}], "near_atoms_angstrom": {"O235": [-0.84, 0.77, -1.48], "Ga13": [1.0, -1.24, 1.49], "Ga4": [0.19, 2.12, -0.76], "Ga5": [-2.23, -0.55, -0.82], "O102": [1.37, 0.49, 2.19], "O127": [2.67, -0.8, 0.41], "O104": [-0.71, -1.58, 2.26], "O141": [1.94, 2.12, -0.1], "O238": [-1.26, -1.58, -2.09], "O122": [0.47, -2.9, 0.42], "Al198": [-0.57, -0.2, -2.95], "O134": [-0.82, 2.91, 0.5], "O100": [-1.39, 1.2, 2.56], "O133": [-3.12, 0.8, 0.24], "O147": [-2.52, -2.07, 0.22], "Ga12": [2.93, 1.06, 1.14], "Ga19": [0.3, 1.67, 3.16], "O252": [-3.97, -0.46, -1.85]}, "PBEsol's initial-state changes of the near atoms' lines, with no hole, eV": {"O235 1s": 0.65, "Ga13 2p": 0.9, "Ga4 2p": 0.47, "Ga5 2p": 0.74, "O102 1s": 0.77, "O127 1s": 0.59, "O104 1s": 0.76, "O141 1s": 0.58, "O238 1s": 0.42, "O122 1s": 0.7, "Al198 2p": 0.53, "O134 1s": 0.46, "O100 1s": 0.51, "O133 1s": 0.44, "O147 1s": 0.61, "Ga12 2p": 0.54, "Ga19 2p": 0.46}}, {"charge": "0", "net_spin_moment_mu_B": 0, "Fermi levels at which our DFT code's HSE06 has it lowest of the charges that stayed at the defect, in eV over the valence edge of β-Ga₂O₃ where that layer comes nearest, in a gap of 4.19 eV": [3.19, 4.19], "place": "0.8 Å into the β-Ga₂O₃ from interface 2", "new_bonds_angstrom": {"Ga5–Ga13": 2.61}, "atoms_with_a_hole": [{"atom": "Ga13", "which": "1.9 Å from the defect's centre", "place": "2.1 Å into the β-Ga₂O₃ from interface 2", "bonds_angstrom": {"O102": 1.949, "O104": 2.013, "O122": 2.073, "O113": 2.179, "O127": 2.227, "Ga5": 2.607}, "iao_charge": 0.89, "Ga 2p shift, eV": {"HSE06": -0.3, "r²SCAN": -0.31, "PBEsol": -0.28}, "parts_of_PBEsol's_shift_eV": {"initial_state": 0.24, "final_state": -0.52}, "change_eV": {"HSE06": -0.29, "r²SCAN": -0.27, "PBEsol": -0.23}, "parts_of_PBEsol's_change_eV": {"initial_state": 0.3, "final_state": -0.53}, "size_check_eV": 0.0}, {"atom": "O252", "which": "4.6 Å from the defect's centre", "place": "1.0 Å into the amorphous Al₂O₃ from interface 2", "bonds_angstrom": {"Al159": 1.761, "Al172": 1.782, "Ga1": 2.223}, "bond_angles_degrees": [111, 114, 126], "iao_charge": -0.89, "O 1s shift, eV": {"HSE06": -0.19, "r²SCAN": -0.15, "PBEsol": -0.18}, "parts_of_PBEsol's_shift_eV": {"initial_state": -0.73, "final_state": 0.55}, "change_eV": {"HSE06": 0.01, "r²SCAN": 0.01, "PBEsol": 0.02}, "parts_of_PBEsol's_change_eV": {"initial_state": -0.02, "final_state": 0.04}, "size_check_eV": 0.04}, {"atom": "Ga5", "which": "1.5 Å from the defect's centre", "place": "0.7 Å into the β-Ga₂O₃ from interface 2", "bonds_angstrom": {"O147": 1.88, "O238": 1.994, "O133": 2.085, "Ga13": 2.607}, "iao_charge": 0.69, "Ga 2p shift, eV": {"HSE06": -0.64, "r²SCAN": -0.6, "PBEsol": -0.55}, "parts_of_PBEsol's_shift_eV": {"initial_state": 0.14, "final_state": -0.69}, "change_eV": {"HSE06": -0.88, "r²SCAN": -0.86, "PBEsol": -0.77}, "parts_of_PBEsol's_change_eV": {"initial_state": -0.11, "final_state": -0.66}, "size_check_eV": 0.02}, {"atom": "O235", "which": "2.6 Å from the defect's centre", "place": "1.2 Å into the amorphous Al₂O₃ from interface 2", "bonds_angstrom": {"Al198": 1.797, "Al184": 1.834, "Ga4": 1.95}, "bond_angles_degrees": [114, 121, 121], "iao_charge": -0.83, "O 1s shift, eV": {"HSE06": 1.03, "r²SCAN": 1.01, "PBEsol": 0.93}, "parts_of_PBEsol's_shift_eV": {"initial_state": 0.57, "final_state": 0.36}, "change_eV": {"HSE06": 0.3, "r²SCAN": 0.27, "PBEsol": 0.26}, "parts_of_PBEsol's_change_eV": {"initial_state": 0.41, "final_state": -0.15}, "size_check_eV": 0.02}], "near_atoms_angstrom": {"Ga5": [-1.36, -0.67, -0.14], "Ga13": [0.81, -1.12, 1.24], "Ga4": [0.29, 2.1, -0.8], "O235": [-1.06, 1.35, -1.99], "O102": [1.47, 0.45, 2.21], "O238": [-1.26, -1.41, -1.98], "O141": [2.03, 2.08, -0.15], "O127": [2.81, -0.82, 0.31], "O134": [-0.76, 2.81, 0.49], "O133": [-2.92, 0.65, 0.28], "O122": [0.5, -3.0, 0.43], "Al198": [-0.7, -0.1, -3.0], "O104": [-0.65, -1.76, 2.47], "O100": [-1.33, 1.12, 2.62], "O147": [-2.36, -2.2, 0.29], "Ga12": [3.01, 1.0, 1.13], "Ga19": [0.37, 1.61, 3.14], "O252": [-4.21, -0.74, -1.78]}, "PBEsol's initial-state changes of the near atoms' lines, with no hole, eV": {"Ga5 2p": -0.11, "Ga13 2p": 0.3, "Ga4 2p": 0.43, "O235 1s": 0.41, "O102 1s": 0.15, "O238 1s": -0.14, "O141 1s": 0.26, "O127 1s": -0.02, "O134 1s": 0.18, "O133 1s": -0.28, "O122 1s": 0.0, "Al198 2p": 0.03, "O104 1s": -0.03, "O100 1s": 0.02, "O147 1s": -0.24, "Ga12 2p": 0.1, "Ga19 2p": 0.02}}], "agreement_of_the_functionals_on_the_changes": {"margin": 0.1, "all methods": {"on_each_atom's_sign": {"agree": 7, "disagree": 0, "too_close_to_tell": 1}, "on_each_pair's_order": {"agree": 27, "disagree": 0, "too_close_to_tell": 1}}, "r²SCAN against HSE06": {"on_each_atom's_sign": {"agree": 7, "disagree": 0, "too_close_to_tell": 1}, "on_each_pair's_order": {"agree": 27, "disagree": 0, "too_close_to_tell": 1}, "mean_difference": -0.0187, "mean_absolute_difference_as_percent_of_the_mean_size": 4.5, "mean_absolute_difference_in_changes_between_atoms_as_percent_of_their_mean_size": 4.1}, "PBEsol against HSE06": {"on_each_atom's_sign": {"agree": 7, "disagree": 0, "too_close_to_tell": 1}, "on_each_pair's_order": {"agree": 27, "disagree": 0, "too_close_to_tell": 1}, "mean_difference": -0.0275, "mean_absolute_difference_as_percent_of_the_mean_size": 11.5, "mean_absolute_difference_in_changes_between_atoms_as_percent_of_their_mean_size": 11.2}}, "median minutes for one hole on 32 CPUs, with each functional starting from the last one's orbitals": {"PBEsol": 4.7, "r²SCAN": 5.7, "HSE06": 37.2}, "run_times": ["single points of the ground state in VASP, in PBEsol, then r²SCAN, then HSE06, 3 runs (269 to 270 atoms): 2,724 to 5,207 s each on 32 vCPUs (AMD EPYC, Intel Xeon).", "single points with a core hole in VASP, in PBEsol, then r²SCAN, then HSE06, 19 runs (269 to 270 atoms): 2,154 to 3,997 s each on 32 vCPUs (AMD EPYC, Intel Xeon)."]}